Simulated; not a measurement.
{"step": "AlH(CH3)F* → AlH(CH3)* + F*", "face": "RhAl(110)", "about": "Part of a network of reactions for the thermal atomic layer deposition of RhAl on itself. The slab was cut from the crystal at rev-vdW-DF2's lattice (a = 2.990 Å), and is 6.4 Å thick, with its lowest 50% of atoms held and Al and Rh outermost. In rev-vdW-DF2 it had the lowest surface energy of 8 endings of 5 low-index faces that aren't polar, each in its smallest cell, at chemical potentials midway between those of the film's equilibria with its two neighbouring solids. In rev-vdW-DF2's tests of this slab with Cl, CO and an adatom, a finer k-mesh than the energies' moved an energy of adsorption by up to 0.04 eV (2.3%), a wider cell (where the site was the same) by 0.009 eV (0.5%), and more held layers by 0.06 eV (3.7%), where the percentages are of those energies' mean size.", "method": "Plane-wave PAW DFT in our DFT code. rev-vdW-DF2 made the structures and vibrations, from starts that learned potentials proposed, and r²SCAN+rVV10, optB88-vdW and RPBE are single points on those structures. optB88-vdW is close kin to rev-vdW-DF2, so their agreement shows little, and RPBE has no dispersion, so it binds large fragments too weakly. A star marks what is adsorbed. Each fragment is alone in its cell on a clean face, where a film that grows is crowded and rough. Energies are electronic, with no zero-point energy unless they say so. The slab is Al32Rh32, with its lowest 32 atoms held, in a cell of 1.01 nm² by 25 Å, with a dipole correction. Its k-mesh is 2×2 shifted for structures and 3×3 for energies, which are extrapolated from a Gaussian smearing of 0.2 eV. Each energy had a search for lower electronic states. rev-vdW-DF2's also tested for a magnet, and the other methods have spin only where it found one. Wavenumbers are with the slab held still, so by the reduced mass the stretch of a bond to one of its atoms is too low, by up to about half where that atom is much the lighter. Reactants and products are each at their lowest found, and apart, from runs that aren't among those timed here. Free molecules and solids were relaxed in rev-vdW-DF2 too, in cells and meshes of their own, and each method has one cutoff for them and the slab. Atoms count as bonded within 1.22 times the sum of their covalent radii plus 0.1 Å, and hollows of different stacking aren't told apart.", "search": "The learned potential PET-MAD began 18 scans and 40 guesses with the bonds half made, and refined the lowest, which it also tried at 24 other places. Another learned potential climbed from 32 copies of the lowest tops. DFT tried 2 of the lowest paths, and a lower one may exist. Moves between sites and conformers are taken to be faster than the step. One calculator jumped between all these structures, which is the likely cause of any warning on its trajectory's energy.", "known_errors": ["Against 15 barriers of small molecules on Ru, Rh, Ir and NiAl, derived from measurements (three are those of functionals that match molecular beams, one of them RPBE), the mean absolute error was 0.41 eV (46% of the mean size) in rev-vdW-DF2, 0.50 (55%) in r²SCAN+rVV10, 0.35 (39%) in optB88-vdW and 0.16 (18%) in RPBE. On average rev-vdW-DF2 put the 7 from the gas 0.56 eV (77%) too low, the 5 splittings on the surface 0.29 eV (31%) too low and the 3 recombinations 0.28 eV (22%) too high. In rev-vdW-DF2, 29 differences between them of over 0.2 eV (0.87 on average) were 58% off, and 86% had the right sign. So rev-vdW-DF2 missed our pass mark (0.2 eV and 25%, with differences under 50% off and 85% right in sign). RPBE met it. Trends between faces are barely tested. No measured case had a halogen, a precursor or a large ligand, or was on Mo or a silicide.", "In all 26 whole reactions that were checked against tabulated enthalpies (of metal halides, carbonyls and RuO₄), all four methods put the way from the gaseous precursor to the film too far uphill, by a mean 1.6 to 1.9 eV a molecule (47% to 57% of the mean size). Their spread doesn't show this error, and how it's shared among the steps is unknown.", "A random 162 steps were searched again on PET-MAD alone, about three times as hard and from another seed. In rev-vdW-DF2 its top was over 0.1 eV lower (about 14% of a typical barrier) in 24, and that much higher in 11. Only 10 of the lower ones were converged saddles that lead to the products, and those were at most 0.5 eV lower.", "As a test of the program alone, VASP made r²SCAN+rVV10 single points on the same structures for 1099 steps of smaller fragments without spin. Its barriers differed from our DFT code's by a mean 0.004 eV (0.6% of their mean size), and by at most 0.03."], "outcome": "The top is a saddle that was converged on DFT's forces, with a negative curvature along its mode. DFT relaxations from its two sides gave the structures before and after it. Those could stop at 0.05 eV/Å, so either may be a shelf and no true minimum.", "top_above_the_reactants_eV": {"rev-vdW-DF2": 0.98, "r²SCAN+rVV10": 1.0, "optB88-vdW": 1.01, "RPBE": 1.03, "range": "0.05 eV, 5% of their mean size (0.03 eV without RPBE)"}, "top_above_the_free_molecule_eV": {"rev-vdW-DF2": -1.74, "r²SCAN+rVV10": -2.1, "optB88-vdW": -1.65, "RPBE": -1.01, "range": "1.09 eV, 67% of their mean size (0.45 eV without RPBE)", "signs": "agree"}, "reaction_energy_eV": {"rev-vdW-DF2": 0.8, "r²SCAN+rVV10": 0.83, "optB88-vdW": 0.81, "RPBE": 0.69, "range": "0.14 eV, 18% of their mean size (0.03 eV without RPBE)", "signs": "agree"}, "rates": {"about": "By transition-state theory, at kT/h over the highest in free energy of the top and the two sides, with no tunnelling, diffusion or count of equivalent paths. Where two fragments meet, a constant is per site, and is to be multiplied by both coverages. The adsorbate's atoms vibrate harmonically on a rigid slab, with imaginary modes and those under 50 cm⁻¹ raised to that, which understates the entropy of what is loosely bound.", "°C": [200, 300, 400], "forward": {"rev-vdW-DF2_zero_point_change_to_the_top_eV": -0.03, "rev-vdW-DF2_prefactor_over_the_top_at_300_°C_per_s": "9.9e+12", "log10_rate_constant_per_s": {"rev-vdW-DF2": [2.8, 4.6, 5.9], "r²SCAN+rVV10": [2.6, 4.5, 5.8], "optB88-vdW": [2.6, 4.4, 5.7], "RPBE": [2.3, 4.2, 5.5], "range": [0.5, 0.4, 0.4], "range_without_RPBE": [0.2, 0.2, 0.2]}}, "backward": {"rev-vdW-DF2_zero_point_change_to_the_top_eV": 0.0, "rev-vdW-DF2_prefactor_over_the_top_at_300_°C_per_s": "6.4e+11", "log10_rate_constant_per_s": {"rev-vdW-DF2": [9.9, 10.3, 10.5], "r²SCAN+rVV10": [10.0, 10.3, 10.6], "optB88-vdW": [9.7, 10.1, 10.3], "RPBE": [8.2, 8.8, 9.3], "range": [1.8, 1.5, 1.3], "range_without_RPBE": [0.3, 0.2, 0.3]}}, "from_the_gas": {"about": "Of an ideal gas that is trapped at every collision, and then either leaves or takes this step, on 15 sites a nm².", "collisions_per_site_and_s_at_10_Pa": [10000.0, 9300.0, 8600.0], "log10_chance_per_collision": {"rev-vdW-DF2": [0.0, 0.0, 0.0], "r²SCAN+rVV10": [0.0, 0.0, 0.0], "optB88-vdW": [0.0, 0.0, 0.0], "RPBE": [0.0, 0.0, 0.0], "range": [0.0, 0.0, 0.0], "range_without_RPBE": [0.0, 0.0, 0.0]}}}, "in_rev-vdW-DF2": {"apart": {"AlH(CH3)F*": "Al to 2 Al and 2 Rh; F to 1 Al; H to 1 Rh", "AlH(CH3)*": "Al to 2 Al and 2 Rh; H to 1 Rh", "F*": "F to 1 Al"}, "along_the_path": {"before": {"eV_against_the_top_on_the_structures_mesh": -1.0, "parting_Al1–F6_Å": 1.83, "bonded": "Al to 2 Al and 2 Rh; F to 1 Al; H to 1 Rh"}, "top": {"eV_against_the_top_on_the_structures_mesh": 0.0, "parting_Al1–F6_Å": 3.17, "bonded": "Al to 2 Al and 2 Rh; F to 2 Al; H to 1 Rh"}, "after": {"eV_against_the_top_on_the_structures_mesh": -0.24, "parting_Al1–F6_Å": 3.92, "bonded": "Al to 2 Al and 2 Rh; F to 1 Al; H to 1 Rh"}}, "at_the_top": {"bonds_to_the_slab_Å": {"Al1–Rh(s)": [2.42, 2.5], "Al1–Al(s)": [2.89, 2.97], "F6–Al(s)": [1.97, 2.06], "H7–Rh(s)": [1.65]}, "own_bonds_Å": {"Al1–C2": 1.95, "C2–H3": 1.1, "C2–H4": 1.1, "C2–H5": 1.1, "Al1–H7": 2.02}, "bader_charge_e": -0.01, "bader_charges_e": {"Al1": 1.9, "C2": -0.74, "H3": 0.02, "H4": 0.01, "H5": 0.01, "F6": -0.92, "H7": -0.29}, "work_function_eV": {"clean": 5.05, "with_it": 4.71}, "d_band_centre_of_the_bonded_atoms_when_clean_eV": -1.61, "largest_move_of_a_slab_atom_Å": 0.21, "wavenumbers_cm-1": "26 50 74 86 162 179 196 244 303 382 577 618 654 659 1172 1392 1397 1740 2933 3007 3026", "structure_Å": "Al1 0.00 0.00 1.88; C2 -0.03 0.00 3.83; H3 0.55 -0.86 4.22; H4 -1.06 -0.11 4.21; H5 0.40 0.92 4.25; F6 1.31 -2.83 1.35; H7 -1.07 -1.67 1.54; Al(s) -1.76 1.19 -0.08; Al(s) 1.82 -1.38 -0.02; Rh(s) -0.94 -1.28 -0.06; Rh(s) 0.90 1.05 -0.10; Al(s) 0.08 -3.71 0.08"}}, "notes": ["No barrier was sought between the gas and its adsorbed state."], "doubts": ["Some of these results are doubtful; see the notes after them."], "notes_on_the_results": {"doubts": ["AlH(CH3)* is 0.62 eV higher in rev-vdW-DF2 in the lowest pose found with no bond past the usual limit.", "On a rigid slab the saddle has no imaginary mode, so its lowest one is left out of the rates."]}, "run_times": ["a search for a fragment's poses with the learned potential PET-MAD (71 atoms): 523 s on 16 vCPUs (Intel Xeon).", "a search for a step's saddles with the learned potential PET-MAD (71 atoms): 1,377 s on 16 vCPUs (Intel Xeon).", "rev-vdW-DF2 search for a saddle and its ends in our DFT code, with the learned potential PET-MAD choosing the steps (71 atoms): 589 s on 16 vCPUs (AMD EPYC).", "rev-vdW-DF2 relaxation of a slab in our DFT code (64 atoms): 21 s on 16 vCPUs (AMD EPYC).", "rev-vdW-DF2 single point on a slab in our DFT code, with a search for lower electronic states, 3 runs (64 to 71 atoms): 12 to 326 s each on 16 vCPUs (AMD EPYC).", "r²SCAN+rVV10 single point on a slab in our DFT code, with a search for lower electronic states, 2 runs (64 to 71 atoms): 72 to 199 s each on 16 vCPUs (AMD EPYC).", "optB88-vdW single point on a slab in our DFT code, with a search for lower electronic states, 2 runs (64 to 71 atoms): 21 to 48 s each on 16 vCPUs (AMD EPYC).", "RPBE single point on a slab in our DFT code, with a search for lower electronic states, 2 runs (64 to 71 atoms): 18 to 30 s each on 16 vCPUs (AMD EPYC).", "searches for saddles and their ends with a learned potential, and not DFT (71 atoms): 51 s on one shared H100.", "rev-vdW-DF2 force constants of an adsorbate by finite differences in our DFT code, 2 runs (71 atoms): 201 to 221 s each on 16 vCPUs (AMD EPYC)."]}